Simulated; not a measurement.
{"formula": "Cs3K(TeO3)2", "space_group": "P-3m1", "property": "relaxed structure and formation energy", "method": {"name": "r²SCAN+rVV10", "program": "dft"}, "notes": ["The values with spin–orbit coupling rest on a further run, with no atom moved. All the others leave it out.", "The hull is built from a list of measured and predicted phases of these elements, in the same method. Most of those were relaxed by a learned potential and then loosely by DFT, which in a few left the potential's cell as it was.", "A label such as Cs1 counts that element's sites, in the structure's order.", "The formation energy is relative to bcc Cs, bcc K, trigonal Te and O₂ molecules.", "Our list of phases has no other structure of this formula, so none was compared.", "The gap in r²SCAN+rVV10 is typically 20 to 30% too narrow, by our tests."], "values": {"formation_energy_eV_per_atom": -1.679, "energy_above_hull_meV_per_atom": 0, "cohesive_energy_eV_per_atom": 3.79, "band_gap_eV": 3.76, "gap_is_direct": false, "least_direct_gap_eV": 3.85, "density_g_per_cm3": 4.55, "volume_Å3_per_atom": 24.0, "magnetic_order": "none", "formation_energy_with_spin_orbit_eV_per_atom": -1.671, "band_gap_with_spin_orbit_eV": 3.76, "least_direct_gap_with_spin_orbit_eV": 3.8, "dimensions_of_bonding": 3, "is_polar": false, "nearest_neighbours_Å": {"Te–O": 1.86, "K–O": 2.7, "Cs–O": 3.07}, "neighbours": {"Cs1": "6 O at 3.07 Å, 2 K at 3.91 Å and 6 Te at 4.01 Å", "Cs2": "9 O (3 at 3.26 and 6 at 3.32 Å), 5 Te (1 at 3.65, 3 at 4.02 and 1 at 4.17 Å) and 3 K at 3.93 Å", "K": "6 O at 2.70 Å [KO₆ octahedron, angles 85 to 95°]", "Te": "3 O at 1.86 Å and 8 Cs at 3.65 to 4.17 Å", "O": "1 Te at 1.86 Å, 1 K at 2.70 Å and 4 Cs (1 at 3.07, 1 at 3.26 and 2 at 3.32 Å)"}, "lowest_mixture_of_other_formulas": [{"formula": "Cs2TeO3", "space_group": "P321", "share_of_atoms": 0.5, "formation_energy_eV_per_atom": -1.665, "structure_is_from": "the Materials Project"}, {"formula": "CsKTeO3", "space_group": "P-3m1", "share_of_atoms": 0.5, "formation_energy_eV_per_atom": -1.685, "structure_is_from": "OQMD"}], "energy_above_that_mixture_meV_per_atom": -4}, "structure": {"cell": {"a": 6.52, "c": 7.823}, "sites": [["Cs", "1a", 0, 0, 0], ["Cs", "2d", "1/3", "2/3", 0.3565], ["K", "1b", 0, 0, 0.5], ["Te", "2d", "1/3", "2/3", 0.8233], ["O", "6i", 0.1869, 0.8131, 0.7155]], "relaxed_in": "r²SCAN+rVV10", "before_relaxation": {"source": "a calculated one, made by putting other elements into a structure from the Materials Project or the Crystallography Open Database and relaxing it with the learned potential PET-OMat", "space_group": "C2/m", "cell": {"a": 11.601, "b": 6.767, "c": 8.056, "beta": 91.55}, "sites": [["Cs", "2a", 0, 0, 0], ["Cs", "4i", 0.3324, 0, 0.3564], ["K", "2c", 0, 0, 0.5], ["Te", "4i", 0.3368, 0, 0.8181], ["O", "4i", 0.1876, 0, 0.7204], ["O", "8j", 0.0942, 0.2836, 0.2878]]}}, "notes_on_the_results": {"notes": ["DFT reaches this structure both by itself and after a learned potential has taken the relaxation's first steps. No distortion of lower symmetry was looked for, except any that an order of spins or orbitals brings, so the crystal may be unstable against one.", "The crystal's relaxation began in space group C2/m with 12 atoms in the primitive cell, and ended within 0.03 Å of the higher symmetry of space group P-3m1.", "The relaxed crystal is itself among the listed phases, one from Alexandria.", "No moments survive from a start with parallel spins.", "The band gap is indirect, from a point near k = (0, 0, 0.39) to K. The least direct gap lies at A. Here k is in the reciprocal axes of the conventional cell."], "on_the_method": {"known_error": "On compounds with a large volume per atom in our tests, it missed measured formation enthalpies by 0.06 eV per atom and volumes by 1.7% on average. Its competing phases and elements may have used any of our builds. Put on one zero, their energies agreed within 0.13 meV per atom in nine of ten, but about one magnetic run in fifty ended in another state."}}, "run_times": {"relaxation_and_ground_state": ["The learned potential PET-MAD, first guess at the structure, which DFT may not use (12 atoms): 15 s on 4 vCPUs (AMD EPYC).", "r²SCAN+rVV10 single point, 3 runs (12 atoms): from 3 s (18 k-points) to 16 s (36 k-points, spin-polarised) on 4 vCPUs (AMD EPYC), summing to 34 s.", "r²SCAN+rVV10 relaxation, 3 runs (12 atoms): from 10 s (36 k-points, 5 steps) to 11 s (144 k-points, 2 steps) on 16 vCPUs (AMD EPYC), summing to 31 s.", "r²SCAN+rVV10 relaxation (12 atoms, 18 k-points, 6 steps): 20 s on 4 vCPUs (AMD EPYC).", "r²SCAN+rVV10 single point with band energies, 2 runs (12 atoms, 36 k-points): 8 s (bands at 78 k-points) and 9 s (bands at 63 k-points) on 16 vCPUs (AMD EPYC).", "r²SCAN+rVV10 single point with band energies (12 atoms, 36 k-points, bands at 12 k-points): 5 s on 4 vCPUs (AMD EPYC).", "r²SCAN+rVV10+SOC single point with band energies (12 atoms, 18 k-points, bands at 11 k-points): 9 s on 16 vCPUs (AMD EPYC).", "Together these used 20 vCPU-minutes."]}}